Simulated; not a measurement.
{"formula": "HfCrGa5", "space_group": "P4/mmm", "property": "magnetocrystalline anisotropy and orbital moments", "method": {"name": "r²SCAN with spin–orbit coupling, in the projected form, by second variation, summed by tetrahedra", "program": "dft", "known_error": "On 20 ferromagnetic metals in our tests, given their measured structures and orders, it had the measured easy direction for 16 and the anisotropy constant within a factor of two for 10, but another order can reverse its sign. r²SCAN has no unique form for spins that can tilt. On 60 random magnets with small cells, in the DFT code but with smearing, older PAW data and coarser k-meshes, the spin–orbit part in its multicollinear form, which we trust less, differed from the projected form's by a median of 21%, and had the other sign for 6. In the projected form, second variation came within 10% of self-consistent runs for 56 of the 58 of those that had both."}, "notes": ["With so heavy an element, second variation can be a third off a self-consistent result.", "The anisotropy is for 0 K, and includes the dipolar energy. We haven't tested the orbital moments against measurements.", "An element's sites are numbered as they come in the structure.", "The remaining notes are on the crystal's structure and ground state.", "r²SCAN puts the magnetic metals Cr, Fe and Co too low in energy beside many of their compounds, so one that has been made can seem unstable, most of all where that element is among its competing phases.", "r²SCAN can give a metal moments that are too large, or that the real one lacks, and can choose the wrong order."], "caution": "The crystal's structure or ground state is in some doubt; see the notes after the results.", "values": {"anisotropy_constant_MJ_per_m3": -0.57, "anisotropy_energy_meV_per_magnetic_atom": -0.42, "easy_plane_at_right_angles_to": "c", "direction_is_clear_of_the_k_point_error": true, "orbital_moments_μB": {"spins along c": {"Cr": -0.027}, "spins along a": {"Cr": 0.001}}}, "structure": {"cell": {"a": 4.051, "c": 7.127}, "sites": [["Hf", "1a", 0, 0, 0], ["Cr", "1b", 0, 0, 0.5], ["Ga", "1c", 0.5, 0.5, 0], ["Ga", "4i", 0, 0.5, 0.2894]], "relaxed_in": "r²SCAN", "starting_structure": "a guess, made by putting other elements into a known structure and scaling its cell"}, "ground_state": {"method": "r²SCAN", "program": "dft", "energy_above_hull_meV_per_atom": 57, "magnetic_order": "antiferromagnetic"}, "notes_on_the_results": {"notes": ["In the calculated order, spins are parallel out to 5.73 Å, and opposed in all of the Cr–Cr pairs at 7.13 Å and in none at 8.10 Å. The real crystal's pattern can be another.", "Spin–orbit coupling is added to the collinear state by second variation. In r²SCAN the spin moments within atomic spheres are Cr ±2.61, Ga2 ±0.04 μB.", "The spins lie in the plane at right angles to c. Along c they cost 0.42 meV per magnetic atom more, so K = −0.57 MJ/m³, to within about 0.12 from the k-points and how they are summed.", "In meV per magnetic atom, the energy along a less that along c is made of −0.196 from spin–orbit coupling in second variation with smearing, −0.181 from removing the smearing and −0.040 from the dipolar fields between the atoms (without a sample's shape). Half the change in each element's spin–orbit energy is Hf −0.189, Cr +0.053, Ga −0.077. That splits what two elements cause together equally between them, and would add up to the first part if second order were exact. The shares leave out what removing the smearing adds, so they are at best a rough guide to which element causes the anisotropy.", "Orbital moments are means over a site's atoms, projected on orthogonalised (Löwdin) atomic orbitals, in second variation, and positive where parallel to the atom's spin.", "The dipolar part is summed over the spin density of the run without spin–orbit coupling. It leaves out each atom's field on itself, taking an atom to be all the points that lie nearest to it. With touching spheres as the atoms, it would be −0.043 meV per magnetic atom, in place of −0.040.", "In its projected form, r²SCAN sees the spin density only along the direction that is being tested, so a tilt of the spins away from that direction has no exchange field.", "The finest k-mesh has 6,561 points. The directions' energies are summed on it by tetrahedra, which have no smearing but converge more slowly with the k-mesh. The density, the spin and orbital moments and the elements' shares have a Gaussian smearing of 0.1 eV. The PAW data and the cutoff, of 528 eV, are the defaults of the DFT code.", "The remaining notes are on the crystal's structure and ground state.", "Against the structure on which the magnetic orders were first compared, the lowest one's relaxation strains the crystal by up to 2.4%."]}, "run_times": {"this_property": ["r²SCAN single point (14 atoms, 243 k-points, spin-polarised): 49 s on 4 vCPUs (Intel Xeon).", "NumPy and SciPy, dipolar sum over the spin density: 10 s on 4 vCPUs (Intel Xeon).", "r²SCAN single point with force-theorem magnetic anisotropy, continued from the converged state, 2 runs (14 atoms, 243 k-points, spin-polarised): 5.8 min (1,944-point k-mesh for the non-self-consistent bands) and 10 min (6,561-point k-mesh for the non-self-consistent bands) on 4 vCPUs (Intel Xeon).", "Together these used 67 vCPU-minutes."]}}